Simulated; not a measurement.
{"material": "amorphous Hf₀.₆Sc₀.₄O₁.₁N₀.₄₇ on GaN", "family": "amorphous insulators on GaN and silicon carbide", "design": {"channel": "GaN", "host": "Hf", "guest": "Sc", "share": 0.4, "nitrogen": 0.3}, "what": "one cell of amorphous Hf₀.₆Sc₀.₄O₁.₁N₀.₄₇", "formula": "Hf24Sc16N18O45", "method": "Quenched from the melt with the learned potential PET-MAD, which also gave the vibrations, and relaxed with its cell in r²SCAN (our DFT code). The gap with vibrations is from one snapshot, so its difference from the gap at rest is noisy. A gap is at Γ. It passes over one filled level for every 20 anions, and up to as many empty ones that are spread over fewer than ten atoms. The optical permittivity is from r²SCAN in VASP.", "check_against_measurements": {"summary": "Barriers for holes were compared with 18 photoemission values from three groups, mostly of simple oxides on GaN. A change of insulator within one group's values was 0.63 eV off, against 1.03 eV for predicting no change, but among the metal oxides alone it was hardly better than predicting no change. Barriers for electrons failed the same check (1.6 eV off, no better than no change), and oxynitrides, the interface's own dipole and the other properties are unchecked.", "properties": {"barrier for holes": {"bar": "missed, with an error in a change of 0.63 eV, where 0.5 was allowed and predicting no change gives 1.03", "least_change_taken_as_resolved": "0.65 eV"}}, "failed": {"barrier for electrons": "an error in a change of 1.63 eV, against a bar of 0.50 and 1.60 for predicting no change"}}, "known_limit": "Against 12 measured cases on GaN and SiC, ten of this method's conduction edges were within about 0.8 eV, as often high as low. MgO's was about 3 eV too low, and that of an oxide of Al and Ti 1.5 eV too high. So a change in the barrier for electrons between insulators was no better than predicting none.", "caveats": ["By our own rule, a cell is partly crystallised if its cations' strongest Bragg peak is over half a perfect crystal's. Glassy ones have 0.15 to 0.4 of it, and some lie between.", "The hybrid's gaps of these glasses can miss those of real films by about 2 eV either way. Silica's is 9.9 eV against a measured 8.9 (Afanas'ev and Stesmans, 2000), and MgO's barriers on GaN are 2.3 eV for holes and 0.1 for electrons, against a measured 1.2 and 2.8 (Supardan and colleagues, 2019)."], "quench_ps": 13.8, "partly_crystallised": false, "density_g_cm3": 7.396, "optical_permittivity_zz": 4.958, "gap_ev": {"r2scan": 3.339, "hse06": 4.233, "dielectric_dependent_pbe0": 4.581, "dielectric_dependent_pbe0_with_vibrations": 4.3}, "cations": {"Hf": {"anions_around": 5.917, "median_bond_angstrom": 2.113}, "Sc": {"anions_around": 5.938, "median_bond_angstrom": 2.137}}, "largest_force_left_ev_angstrom": 0.051, "structure_from_learned_potential": {"lattice_angstrom": [[11.033, 0.0, 0.0], [0.0, 11.033, 0.0], [0.0, 0.0, 11.033]], "sites_fractional": [["Hf", 0.2664, 0.0152, 0.4261], ["O", 0.0597, 0.9551, 0.0906], ["Hf", 0.1975, 0.292, 0.5697], ["Sc", 0.3831, 0.7352, 0.8211], ["Hf", 0.7141, 0.9183, 0.3534], ["Sc", 0.4484, 0.5329, 0.6131], ["O", 0.3325, 0.0783, 0.2649], ["N", 0.5438, 0.4254, 0.7435], ["N", 0.5943, 0.9512, 0.7821], ["N", 0.099, 0.0112, 0.3328], ["O", 0.5912, 0.188, 0.6684], ["N", 0.8948, 0.3388, 0.7537], ["Hf", 0.9769, 0.7593, 0.7291], ["O", 0.8997, 0.057, 0.5823], ["Hf", 0.4331, 0.2799, 0.7758], ["O", 0.5177, 0.1744, 0.9131], ["N", 0.0013, 0.5777, 0.7163], ["Hf", 0.1666, 0.8053, 0.9788], ["O", 0.5046, 0.26, 0.1845], ["Sc", 0.9067, 0.4912, 0.8704], ["Hf", 0.7608, 0.9809, 0.6735], ["Hf", 0.4747, 0.6287, 0.3113], ["Sc", 0.7032, 0.6591, 0.5866], ["O", 0.3351, 0.5974, 0.4463], ["O", 0.251, 0.1299, 0.0141], ["O", 0.5025, 0.9697, 0.0441], ["Sc", 0.1745, 0.5389, 0.0792], ["O", 0.1153, 0.8323, 0.6308], ["O", 0.8952, 0.4101, 0.0476], ["Sc", 0.676, 0.7873, 0.8541], ["Sc", 0.8882, 0.77, 0.0805], ["Hf", 0.2296, 0.4755, 0.3458], ["O", 0.0807, 0.7127, 0.1225], ["Sc", 0.1237, 0.1218, 0.1592], ["Sc", 0.1819, 0.5296, 0.7855], ["Hf", 0.4938, 0.0334, 0.6335], ["O", 0.5778, 0.0265, 0.2803], ["O", 0.7365, 0.1536, 0.0704], ["O", 0.1353, 0.4596, 0.5194], ["Hf", 0.2106, 0.9829, 0.7109], ["Hf", 0.6989, 0.4387, 0.402], ["O", 0.5654, 0.5725, 0.4744], ["Hf", 0.9054, 0.6679, 0.3362], ["O", 0.2778, 0.306, 0.3902], ["N", 0.7652, 0.3544, 0.2395], ["Hf", 0.1288, 0.846, 0.2515], ["O", 0.3056, 0.6427, 0.6737], ["O", 0.618, 0.5348, 0.2615], ["O", 0.7669, 0.7446, 0.4339], ["N", 0.8416, 0.6161, 0.1702], ["Sc", 0.4366, 0.2219, 0.3471], ["Hf", 0.6841, 0.1885, 0.2454], ["O", 0.2764, 0.8642, 0.124], ["N", 0.2865, 0.8928, 0.858], ["N", 0.2939, 0.8423, 0.3602], ["O", 0.6047, 0.281, 0.4058], ["O", 0.337, 0.9023, 0.5868], ["Sc", 0.9558, 0.0, 0.938], ["O", 0.7231, 0.3898, 0.8981], ["O", 0.021, 0.2337, 0.273], ["N", 0.2456, 0.647, 0.9213], ["Hf", 0.3776, 0.0432, 0.929], ["Hf", 0.706, 0.3314, 0.7154], ["N", 0.3538, 0.1055, 0.7447], ["N", 0.8104, 0.0988, 0.8299], ["O", 0.5261, 0.7061, 0.9275], ["O", 0.9991, 0.2686, 0.5334], ["O", 0.0879, 0.5124, 0.2467], ["O", 0.1421, 0.294, 0.7435], ["Hf", 0.6577, 0.0472, 0.9393], ["N", 0.8874, 0.4949, 0.4068], ["Hf", 0.945, 0.4453, 0.5836], ["Hf", 0.2367, 0.7456, 0.5125], ["O", 0.8812, 0.842, 0.2511], ["Hf", 0.9678, 0.1185, 0.4112], ["N", 0.7499, 0.4669, 0.5963], ["Hf", 0.7272, 0.4854, 0.1135], ["O", 0.0636, 0.0426, 0.7972], ["N", 0.9937, 0.8097, 0.902], ["O", 0.6461, 0.9598, 0.5262], ["Sc", 0.9482, 0.3957, 0.2367], ["O", 0.4145, 0.1098, 0.4873], ["O", 0.011, 0.1805, 0.0034], ["Sc", 0.8471, 0.2526, 0.9619], ["O", 0.0882, 0.4613, 0.9265], ["O", 0.2142, 0.3523, 0.1065], ["O", 0.0841, 0.724, 0.3944], ["N", 0.7995, 0.8021, 0.6972], ["Sc", 0.4044, 0.379, 0.0915], ["O", 0.7622, 0.8923, 0.9878], ["N", 0.348, 0.5328, 0.2094], ["Hf", 0.5956, 0.5391, 0.8763], ["O", 0.3369, 0.3647, 0.9029], ["O", 0.5429, 0.7934, 0.2727], ["Hf", 0.4318, 0.926, 0.2087], ["O", 0.5645, 0.6638, 0.7082], ["O", 0.7619, 0.62, 0.9085], ["N", 0.8058, 0.0769, 0.3386], ["Sc", 0.9762, 0.1792, 0.7057], ["O", 0.1655, 0.1028, 0.5612], ["O", 0.551, 0.4783, 0.037], ["Sc", 0.1655, 0.2853, 0.9399], ["O", 0.35, 0.3709, 0.6287]]}, "structure_after_r2scan": {"lattice_angstrom": [[10.977, 0.117, -0.209], [0.117, 10.918, -0.017], [-0.209, -0.017, 11.199]], "sites_fractional": [["Hf", 0.2627, 0.01, 0.4281], ["O", 0.0724, 0.9545, 0.0875], ["Hf", 0.2049, 0.2895, 0.5592], ["Sc", 0.387, 0.7275, 0.8215], ["Hf", 0.6819, 0.923, 0.3752], ["Sc", 0.4552, 0.5308, 0.6093], ["O", 0.3141, 0.0824, 0.2673], ["N", 0.5459, 0.4158, 0.7402], ["N", 0.5854, 0.9516, 0.7948], ["N", 0.0975, 0.9991, 0.3368], ["O", 0.6173, 0.1636, 0.6587], ["N", 0.8991, 0.3369, 0.7352], ["Hf", 0.9763, 0.7608, 0.7267], ["O", 0.8898, 0.0606, 0.5846], ["Hf", 0.4241, 0.2863, 0.7827], ["O", 0.5187, 0.1797, 0.9117], ["N", 0.0005, 0.5771, 0.7152], ["Hf", 0.1768, 0.8011, 0.9764], ["O", 0.4973, 0.2643, 0.1903], ["Sc", 0.9084, 0.4857, 0.8607], ["Hf", 0.7542, 0.9997, 0.6829], ["Hf", 0.4603, 0.6455, 0.3149], ["Sc", 0.7035, 0.6699, 0.5869], ["O", 0.3412, 0.5949, 0.4512], ["O", 0.2574, 0.1209, 0.0105], ["O", 0.5087, 0.9789, 0.0556], ["Sc", 0.1697, 0.5317, 0.0747], ["O", 0.1134, 0.8293, 0.627], ["O", 0.8814, 0.4114, 0.0595], ["Sc", 0.6803, 0.787, 0.8532], ["Sc", 0.8992, 0.7673, 0.0773], ["Hf", 0.2163, 0.4917, 0.3503], ["O", 0.0891, 0.7027, 0.1075], ["Sc", 0.1301, 0.1163, 0.1632], ["Sc", 0.1877, 0.5147, 0.7857], ["Hf", 0.4847, 0.0298, 0.6402], ["O", 0.5518, 0.0499, 0.3047], ["O", 0.733, 0.1608, 0.0783], ["O", 0.1338, 0.4611, 0.5191], ["Hf", 0.2079, 0.9791, 0.7121], ["Hf", 0.6901, 0.4496, 0.403], ["O", 0.5664, 0.5937, 0.4715], ["Hf", 0.9047, 0.6716, 0.3364], ["O", 0.2731, 0.3187, 0.385], ["N", 0.755, 0.3587, 0.2478], ["Hf", 0.1323, 0.8323, 0.2481], ["O", 0.3105, 0.6365, 0.6739], ["O", 0.6008, 0.5438, 0.2595], ["O", 0.7734, 0.7587, 0.4299], ["N", 0.8256, 0.6338, 0.1756], ["Sc", 0.4322, 0.2217, 0.3515], ["Hf", 0.6765, 0.1931, 0.2479], ["O", 0.2842, 0.8541, 0.1275], ["N", 0.2924, 0.8886, 0.8568], ["N", 0.3043, 0.8355, 0.366], ["O", 0.5979, 0.2928, 0.4122], ["O", 0.3381, 0.902, 0.5912], ["Sc", 0.9666, 0.0041, 0.9348], ["O", 0.7362, 0.3844, 0.8773], ["O", 0.0107, 0.2183, 0.2702], ["N", 0.2503, 0.6392, 0.9172], ["Hf", 0.3855, 0.0402, 0.925], ["Hf", 0.7092, 0.3256, 0.701], ["N", 0.3498, 0.1083, 0.7467], ["N", 0.8091, 0.0975, 0.8417], ["O", 0.5358, 0.6998, 0.9255], ["O", 0.0008, 0.2673, 0.5193], ["O", 0.08, 0.499, 0.2329], ["O", 0.148, 0.3036, 0.7316], ["Hf", 0.6611, 0.0452, 0.9484], ["N", 0.8843, 0.4979, 0.4053], ["Hf", 0.9472, 0.4459, 0.5793], ["Hf", 0.2412, 0.7406, 0.5178], ["O", 0.9436, 0.8272, 0.2439], ["Hf", 0.9628, 0.1073, 0.4081], ["N", 0.7464, 0.4727, 0.5916], ["Hf", 0.7196, 0.4956, 0.1243], ["O", 0.0729, 0.0568, 0.8009], ["N", 0.004, 0.816, 0.8941], ["O", 0.6262, 0.9464, 0.5387], ["Sc", 0.9413, 0.3861, 0.2448], ["O", 0.3946, 0.1257, 0.4999], ["O", 0.0138, 0.183, 0.0077], ["Sc", 0.844, 0.2529, 0.972], ["O", 0.0823, 0.4536, 0.9242], ["O", 0.2231, 0.345, 0.0964], ["O", 0.1059, 0.6943, 0.3894], ["N", 0.7966, 0.8108, 0.6989], ["Sc", 0.4059, 0.3897, 0.0963], ["O", 0.7678, 0.8897, 0.9911], ["N", 0.3367, 0.541, 0.2129], ["Hf", 0.6083, 0.5328, 0.8694], ["O", 0.3261, 0.3771, 0.895], ["O", 0.546, 0.8093, 0.2778], ["Hf", 0.4275, 0.938, 0.2082], ["O", 0.5712, 0.6584, 0.7095], ["O", 0.7728, 0.618, 0.9058], ["N", 0.7936, 0.0635, 0.3388], ["Sc", 0.9893, 0.1834, 0.6905], ["O", 0.1565, 0.097, 0.5627], ["O", 0.5579, 0.4689, 0.0249], ["Sc", 0.1646, 0.2757, 0.9381], ["O", 0.3512, 0.3733, 0.6265]]}, "run_times": ["r²SCAN and HSE06 on the channel's crystal in our DFT code (4 atoms): 11 s on 16 vCPUs (Intel Xeon).", "melt, quench and vibrations of the glass with PET-MAD, 6 runs (103 atoms): 3,506 to 3,638 s each on 4 vCPUs (AMD EPYC).", "r²SCAN relaxation of the glass in our DFT code, 6 runs (103 atoms): 106 to 465 s each on 16 vCPUs (AMD EPYC, Intel Xeon).", "levels of the glass in our DFT code, once with HSE06 and twice with dielectric-dependent PBE0, 6 runs (103 atoms): 338 to 1,127 s each on 16 vCPUs (AMD EPYC, Intel Xeon).", "melt and quench of the insulator on the channel with PET-MAD, 10 runs (291 atoms): 876 to 4,331 s each on 16 vCPUs (AMD EPYC, Intel Xeon).", "r²SCAN relaxation of the stack in our DFT code, 10 runs (381 atoms): 431 to 1,024 s each on 16 vCPUs (AMD EPYC, Intel Xeon)."]}